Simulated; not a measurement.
{"formula": "K3SiH7", "space_group": "C2/m", "property": "electric field gradients and quadrupole couplings", "method": {"name": "r²SCAN", "program": "dft", "known_error": "In our tests on 74 crystals, 83 quadrupole couplings of various elements lay typically 10% from the measured ones, and within 25% four times in five, though small ones can be far off."}, "notes": ["The gradients are for atoms at rest. Vzz is the tensor's principal value of largest size. A coupling is the size of eQVzz/h, for the isotope's tabulated quadrupole moment Q (Stone, IAEA, INDC(NDS)-0833, 2021). A site's number counts its element's sites in the structure's order.", "Our tests had no ²H.", "The remaining notes are on the crystal's structure and ground state.", "The gap in r²SCAN is typically 20 to 30% too narrow, by our tests."], "caution": "Some of these results are doubtful; see the notes after them.", "structure": {"cell": {"a": 7.445, "b": 7.556, "c": 5.749, "beta": 92.15}, "sites": [["K", "2a", 0, 0, 0], ["K", "4f", 0.25, 0.25, 0.5], ["Si", "2b", 0, 0.5, 0], ["H", "2c", 0, 0, 0.5], ["H", "4i", 0.4005, 0, 0.2467], ["H", "8j", 0.1348, 0.3501, 0.095]], "relaxed_in": "r²SCAN", "starting_structure": "a calculated one from the Alexandria database"}, "values": {"sites": {"K1": {"Vzz_1e21_V_per_m2": 0.56, "asymmetry": 0.96, "Vzz_axis": "along a", "isotope": "39K", "quadrupole_coupling_size_MHz": 0.823, "highest_NQR_line_MHz": 0.471}, "K2": {"Vzz_1e21_V_per_m2": 1.84, "asymmetry": 0.88, "Vzz_axis": "at 67° to the line to its nearest atom, an H", "isotope": "39K", "quadrupole_coupling_size_MHz": 2.68, "highest_NQR_line_MHz": 1.5}, "Si": {"Vzz_1e21_V_per_m2": 1.12, "asymmetry": 0.03}, "H1": {"Vzz_1e21_V_per_m2": -0.067, "asymmetry": 0.17, "isotope": "2H", "quadrupole_coupling_size_MHz": 0.0047, "highest_NQR_line_MHz": 0.0037}, "H2": {"Vzz_1e21_V_per_m2": 0.9, "asymmetry": 0.1, "isotope": "2H", "quadrupole_coupling_size_MHz": 0.062, "highest_NQR_line_MHz": 0.048}, "H3": {"Vzz_1e21_V_per_m2": 0.95, "asymmetry": 0.04, "isotope": "2H", "quadrupole_coupling_size_MHz": 0.066, "highest_NQR_line_MHz": 0.05}}}, "ground_state": {"method": "r²SCAN", "program": "dft", "energy_above_hull_meV_per_atom": 57, "magnetic_order": "none"}, "notes_on_the_results": {"notes": ["Where the asymmetry is near 1, Vzz's sign and axis say little."]}, "run_times": {"this_property": ["r²SCAN single point with electric field gradients (11 atoms, 240 k-points): 9 s on 4 vCPUs (Intel Xeon)."]}}